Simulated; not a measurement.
{"material": "amorphous Si₉₄Al₆ oxynitride with 63% N", "family": "silicate glasses and oxynitrides", "design": {"base": "Si", "second": "Al", "second_percent": 6, "third": null, "third_percent": 0, "fourth": null, "fourth_percent": 0, "nitrogen": 63}, "nominal_atomic_percent": {"Al": 2.4, "N": 37.78, "O": 22.19, "Si": 37.63}, "method": "One cell of this glass, which learned potentials quenched from the melt and DFT then relaxed. One cell's values scatter about the glass's. Springs kept the hot anions from pairing. So fast a quench leaves more disorder than a real glass has, and the composition may really crystallise or unmix. VASP then calculated the cells in r²SCAN+rVV10 at one k-point, without spin. A cell counts as relaxed if no force is over 0.15 eV/Å. A learned potential proposes how the ions follow a strain or a field, and directions in which it slides are pinned. That can leave one cell's modulus a fifth too high. The moduli are Voigt's averages, an upper bound. Neighbours are counted within 1.32 times the cation's usual distance to its three nearest anions, and their means are over the cations. The mean bond length averages each kind of bond's median. The formation energy is from the elements' crystals and molecules, whose runs had their own cutoff and k-meshes, with no correction. The electrons' responses are plain r²SCAN's. The spectrum is of independent electrons on a finer mesh, with the empty bands raised by HSE06's shift. Tauc's line is fitted where α is 30,000 to 200,000 per cm, and no gap is given where it ends well below the cells' lowest transitions. The index is at 633 nm, from ε∞ in a finite field, with that spectrum's dispersion.", "check_against_measurements": {"summary": "Against measurements on dense films and bulk glasses of oxides and oxynitrides, this method's mean error, and its root-mean-square error in a change, were: density 1% low and 5% (45 cases); Young's modulus 18% low and 21% (29 cases); index 1% high and 3% (34 cases); dielectric constant κ 3% low and 37% (76 cases); Tauc gap 13% low and 23% (31 cases, and 1 with no value). Over amorphous materials of all sorts, they were 1% high and 2% for 50 bond lengths, and 1% high and 13% for 53 coordination numbers. No formation energy or thermal conductivity was compared.", "properties": {"density": {"bar": "met", "least_change_taken_as_resolved": "12%"}, "Young's modulus": {"bar": "missed, with an error in a change of 21% (23% among films), against a bar of 11% and 64% for predicting no change", "least_change_taken_as_resolved": "26%"}, "refractive index": {"bar": "missed, with an error in a change of 4.1% among films, against a bar of 3.5% and 19% for predicting no change", "least_change_taken_as_resolved": "7%"}, "dielectric constant κ": {"bar": "missed, with an error in a change of 37% (45% among films), against a bar of 15% and 90% for predicting no change", "least_change_taken_as_resolved": "45%"}, "Tauc gap": {"bar": "missed, with an error in a change of 23%, against a bar of 9% and 39% for predicting no change", "least_change_taken_as_resolved": "26%"}, "mean bond length": {"bar": "missed, with an error in a change of 2.7% among films, against a bar of 2% and 22% for predicting no change", "least_change_taken_as_resolved": "4%"}, "mean coordination number": {"bar": "missed, with an error in a change of 13% (15% among films), against a bar of 10% and 69% for predicting no change", "least_change_taken_as_resolved": "17%"}}}, "atoms_in_the_cell": {"Al": 3, "N": 39, "O": 22, "Si": 38}, "density_g_per_cm3": 2.904, "youngs_modulus_gpa": 200.742, "mean_coordination": 4.122, "mean_bond_length_angstrom": 1.73, "formation_energy_ev_per_atom": -1.69, "bulk_modulus_gpa": 122.796, "shear_modulus_gpa": 81.766, "failures": [], "structure_from_the_learned_potential": {"cubic_cell_side_angstrom": 10.575, "positions_angstrom": {"Al": [[3.2, 1.101, 4.021], [7.098, 7.021, 8.09], [6.006, 1.045, 4.592]], "N": [[6.473, 7.213, 3.865], [7.507, 5.776, 1.481], [5.818, 5.529, 8.21], [2.26, 0.078, 2.755], [2.368, 0.547, 10.506], [0.187, 2.21, 0.996], [0.049, 9.718, 9.465], [1.833, 0.26, 5.313], [5.893, 10.161, 3.5], [6.046, 1.191, 8.395], [4.607, 1.65, 2.966], [3.449, 4.24, 2.431], [7.683, 4.601, 4.077], [6.222, 3.554, 2.098], [2.378, 2.847, 4.57], [3.565, 7.613, 3.02], [2.067, 5.813, 4.488], [0.346, 2.752, 6.44], [6.88, 0.418, 6.223], [4.556, 6.509, 5.735], [0.006, 1.232, 3.812], [1.964, 3.671, 0.171], [8.252, 9.082, 4.495], [10.021, 5.205, 0.531], [1.038, 1.67, 8.87], [6.669, 8.219, 6.702], [7.97, 10.167, 9.908], [1.863, 8.566, 0.746], [4.523, 1.536, 5.746], [10.356, 4.097, 8.478], [8.4, 5.868, 8.669], [6.966, 8.793, 1.52], [9.119, 6.836, 3.038], [2.343, 8.067, 5.658], [3.65, 4.066, 7.006], [8.998, 1.358, 8.104], [9.475, 8.034, 0.631], [7.47, 3.447, 7.043], [7.149, 3.667, 9.934]], "O": [[4.276, 9.842, 1.373], [4.242, 9.795, 6.73], [0.233, 8.971, 3.511], [10.277, 7.388, 5.434], [2.065, 9.799, 7.871], [2.323, 6.055, 0.949], [1.105, 5.754, 6.902], [8.768, 2.734, 2.285], [0.362, 6.892, 9.346], [7.316, 2.065, 4.251], [0.758, 4.24, 2.722], [6.249, 7.322, 9.783], [4.37, 7.448, 0.452], [7.231, 5.928, 6.142], [9.545, 4.84, 5.846], [4.614, 4.964, 0.066], [4.887, 3.798, 4.504], [8.917, 9.445, 7.293], [5.4, 9.629, 9.783], [9.152, 0.043, 1.783], [6.153, 0.944, 0.802], [3.666, 6.502, 8.514]], "Si": [[0.166, 4.446, 6.846], [0.982, 10.355, 3.784], [9.817, 1.494, 2.232], [1.509, 2.048, 10.483], [5.294, 0.363, 2.088], [4.297, 5.558, 7.229], [1.194, 6.78, 5.644], [8.459, 9.44, 0.834], [2.608, 10.063, 1.224], [1.458, 0.05, 9.097], [9.131, 6.479, 1.342], [9.605, 8.064, 4.124], [6.806, 4.385, 0.758], [2.976, 7.428, 1.513], [7.97, 4.538, 5.756], [6.879, 8.819, 3.325], [5.221, 0.502, 6.966], [7.568, 6.061, 3.207], [6.147, 7.033, 5.554], [0.461, 3.944, 1.135], [9.934, 5.538, 9.364], [4.777, 3.344, 2.935], [9.169, 10.281, 8.693], [3.347, 7.043, 4.543], [7.729, 9.422, 6.15], [10.367, 2.413, 8.062], [7.448, 1.743, 7.417], [0.968, 1.907, 5.138], [7.524, 3.195, 3.179], [0.385, 8.225, 10.321], [4.886, 6.254, 9.581], [3.911, 3.172, 5.69], [7.245, 4.514, 8.515], [6.384, 0.346, 9.857], [2.138, 4.373, 3.583], [2.626, 9.582, 6.379], [5.673, 8.481, 0.332], [3.149, 4.673, 0.816]]}}, "structure_relaxed_by_dft": {"cubic_cell_side_angstrom": 10.537, "positions_angstrom": {"Al": [[3.213, 1.077, 4.055], [7.086, 7.028, 8.074], [5.987, 1.053, 4.579]], "N": [[6.431, 7.194, 3.857], [7.434, 5.758, 1.445], [5.793, 5.54, 8.195], [2.287, 0.068, 2.756], [2.4, 0.532, 10.463], [0.215, 2.186, 0.979], [0.053, 9.691, 9.448], [1.819, 0.246, 5.301], [5.848, 10.112, 3.525], [6.01, 1.218, 8.363], [4.591, 1.639, 2.978], [3.437, 4.222, 2.435], [7.646, 4.584, 4.039], [6.179, 3.536, 2.078], [2.372, 2.833, 4.561], [3.58, 7.558, 3.006], [2.039, 5.784, 4.466], [0.353, 2.733, 6.42], [6.865, 0.424, 6.207], [4.531, 6.477, 5.733], [0.006, 1.213, 3.787], [1.995, 3.65, 0.162], [8.226, 9.057, 4.473], [9.992, 5.185, 0.527], [1.066, 1.652, 8.824], [6.651, 8.201, 6.676], [7.926, 10.129, 9.861], [1.848, 8.528, 0.755], [4.491, 1.518, 5.73], [10.325, 4.077, 8.451], [8.376, 5.858, 8.639], [6.921, 8.792, 1.521], [9.057, 6.819, 3.006], [2.326, 8.026, 5.625], [3.617, 4.042, 7.015], [8.97, 1.358, 8.081], [9.419, 7.998, 0.608], [7.434, 3.446, 7.008], [7.117, 3.64, 9.893]], "O": [[4.295, 9.767, 1.366], [4.237, 9.739, 6.695], [0.244, 8.918, 3.477], [10.215, 7.364, 5.422], [2.06, 9.727, 7.847], [2.348, 6.017, 0.912], [1.1, 5.737, 6.887], [8.752, 2.736, 2.242], [0.378, 6.869, 9.304], [7.299, 2.055, 4.21], [0.746, 4.205, 2.712], [6.225, 7.366, 9.74], [4.339, 7.436, 0.423], [7.203, 5.904, 6.124], [9.522, 4.807, 5.798], [4.714, 4.97, 0.139], [4.867, 3.789, 4.518], [8.912, 9.415, 7.26], [5.347, 9.644, 9.724], [9.125, 0.035, 1.766], [6.125, 0.956, 0.814], [3.619, 6.458, 8.526]], "Si": [[0.169, 4.424, 6.819], [0.99, 10.3, 3.762], [9.788, 1.486, 2.207], [1.541, 2.031, 10.433], [5.289, 0.357, 2.105], [4.267, 5.536, 7.229], [1.168, 6.754, 5.623], [8.415, 9.404, 0.824], [2.613, 10.016, 1.226], [1.474, 0.032, 9.067], [9.061, 6.443, 1.315], [9.562, 8.029, 4.094], [6.643, 4.398, 0.71], [2.96, 7.39, 1.509], [7.938, 4.523, 5.714], [6.85, 8.79, 3.322], [5.209, 0.491, 6.948], [7.503, 6.043, 3.175], [6.123, 7.007, 5.543], [0.462, 3.921, 1.122], [9.905, 5.522, 9.326], [4.762, 3.332, 2.948], [9.145, 10.247, 8.665], [3.333, 6.995, 4.533], [7.714, 9.394, 6.124], [10.342, 2.401, 8.044], [7.425, 1.753, 7.394], [0.958, 1.894, 5.113], [7.5, 3.188, 3.128], [0.379, 8.192, 10.288], [4.883, 6.292, 9.56], [3.883, 3.156, 5.694], [7.217, 4.506, 8.49], [6.355, 0.38, 9.819], [2.122, 4.339, 3.575], [2.619, 9.527, 6.356], [5.61, 8.522, 0.347], [3.178, 4.641, 0.818]]}}, "run_times": ["melt and quench on the learned potential PET-MAD-S 1.6 (with VASP's single points, to correct its pressure), 6 runs (100 to 102 atoms): 5,950 to 8,630 s each on 4 vCPUs (AMD EPYC).", "r²SCAN+rVV10 relaxation in VASP, 6 runs (100 to 102 atoms): 235 to 438 s each on 16 vCPUs (AMD EPYC, Intel Xeon).", "r²SCAN response to a field in VASP, 4 runs (100 atoms): 454 to 1,064 s each on 16 vCPUs (AMD EPYC, Intel Xeon).", "r²SCAN+rVV10 force constants in VASP, 4 runs (100 atoms): 314 to 629 s each on 16 vCPUs (AMD EPYC, Intel Xeon).", "r²SCAN+rVV10 elastic constants in VASP, 6 runs (100 to 102 atoms): 580 to 831 s each on 16 vCPUs (AMD EPYC, Intel Xeon).", "HSE06 levels in VASP, 4 runs (100 atoms): 83 to 134 s each on 16 vCPUs (AMD EPYC, Intel Xeon).", "r²SCAN optical spectrum in VASP, 4 runs (100 atoms): 306 to 553 s each on 16 vCPUs (AMD EPYC, Intel Xeon)."]}